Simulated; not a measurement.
{"formula": "Sr2Ca2In2N", "space_group": "I4_1/amd", "property": "Bader charges", "method": {"name": "r²SCAN, with Bader's analysis of the density", "program": "our DFT code", "known_error": "In our tests on over 100 crystals, our DFT code's and VASP's mean charges of an element differed by 0.01 e in the median, and by about 0.3 e at most, in perchlorates, where our DFT code's match a calculation with all the electrons."}, "notes": ["A Bader charge is not an oxidation state: in a salt it's usually smaller, and in an alloy it also counts how the atoms share the space.", "Our own script averages the atoms' charges, and gives any maximum of the density on a bond between two like atoms of a non-metal or metalloid to those atoms.", "Electrons between the atoms, as in an electride, count as an atom's unless the density has a maximum there."], "structure": {"origin_choice": 2, "cell": {"a": 5.199, "c": 28.493}, "sites": [["Sr", "8e", 0, 0.25, 0.1266], ["Ca", "8e", 0, 0.25, 0.7928], ["In", "8e", 0, 0.25, 0.2829], ["N", "4a", 0, 0.75, 0.125]], "relaxed_in": "r²SCAN", "starting_structure": "a calculated one, made by putting other elements into a structure from the Materials Project or the Crystallography Open Database and relaxing it with the learned potential PET-OMat"}, "values": {"mean_charges_e": {"Sr": 1.31, "Ca": 1.31, "In": -1.6, "N": -2.04}, "mean_basin_volumes_Å3": {"Sr": 21.0, "Ca": 16.3, "In": 48.8, "N": 20.5}}, "ground_state": {"method": "r²SCAN", "program": "our DFT code", "energy_above_hull_meV_per_atom": 10, "magnetic_order": "none"}, "run_times": {"this_property": ["Our DFT code, r²SCAN single point with Bader charges (14 atoms, 256 k-points): 37 s on 4 vCPUs (AMD EPYC)."]}}